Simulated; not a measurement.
{"formula": "Ag4AlF7", "space_group": "C2/m", "property": "band gap", "method": {"name": "HSE06, without phonons or spin–orbit coupling, but for the values that name the coupling", "program": "dft", "known_error": "In our tests on 80 compounds of Cu or Ag, HSE06 missed the measured gap by 0.35 eV on average, and was usually too narrow."}, "notes": ["Coordinates of k are in the reciprocal axes of the conventional cell."], "structure": {"cell": {"a": 16.901, "b": 3.755, "c": 5.454, "beta": 104.97}, "sites": [["Ag", "4i", 0.3061, 0, 0.817], ["Ag", "4i", 0.4108, 0, 0.4538], ["Al", "2a", 0, 0, 0], ["F", "2b", 0, 0.5, 0], ["F", "4i", 0.0581, 0, 0.7716], ["F", "4i", 0.0933, 0, 0.2485], ["F", "4i", 0.274, 0, 0.2447]], "relaxed_in": "r²SCAN", "starting_structure": "a calculated one from the Alexandria database"}, "values": {"band_gap_eV": 2.52, "gap_type": "direct", "valence_top_at": "Γ", "conduction_bottom_at": "Γ", "least_direct_gap_eV": 2.52, "band_gap_with_spin_orbit_eV": 2.46}, "ground_state": {"method": "r²SCAN", "program": "dft", "energy_above_hull_meV_per_atom": 47, "band_gap_eV": 1.1, "magnetic_order": "none"}, "notes_on_the_results": {"notes": ["The valence bands are as high at the zone-boundary point k = (0, 0, 0.5), to within 0.01 eV.", "The gap with spin–orbit coupling is HSE06's, less the 0.06 eV that the coupling takes from the gap in r²SCAN on this structure."]}, "run_times": {"this_property": ["HSE06 single point with band energies (12 atoms, 135 k-points, bands at 5 k-points): 36 s on 16 vCPUs (AMD EPYC).", "r²SCAN+SOC single point with band energies (12 atoms, 64 k-points, with a search for the band edges over many further k-points): 15 s on 16 vCPUs (AMD EPYC).", "Together these used 14 vCPU-minutes.", "Of these, the runs added for a study of the band edges with spin–orbit coupling (methods run: r²SCAN+SOC) used 4.0 vCPU-minutes.", "A calculation may also rest on runs that weren't added for it."]}}